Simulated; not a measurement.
{"formula": "Ca2Mg5Zn2Al", "space_group": "P4/mbm", "property": "plasma frequency and Fermi velocity", "method": {"name": "r²SCAN", "program": "The DFT code and BoltzTraP2 26.3.1", "known_error": "In our tests on 28 metals, its plasma frequencies missed the measured ones by 13% in the median and were mostly too high, most of all in the magnets Fe and FeSn, at 1.7 and 2.6 times the measured."}, "notes": ["BoltzTraP2 interpolated the bands from 2055 irreducible k-points. The sums over the Fermi surface are at 300 K, without spin–orbit coupling. The plasma frequency is Drude's, unscreened. All electrons are taken to have one mean free path λ, which isn't calculated. Correlations that make electrons heavier are left out."], "structure": {"cell": {"a": 10.126, "c": 4.492}, "sites": [["Ca", "4g", 0.1828, 0.6828, 0], ["Mg", "2c", 0, 0.5, 0.5], ["Mg", "8j", 0.0626, 0.2062, 0.5], ["Zn", "4g", 0.3906, 0.8906, 0], ["Al", "2a", 0, 0, 0]], "relaxed_in": "r²SCAN", "starting_structure": "a calculated one from the Alexandria database"}, "values": {"plasma_frequency_eV": 4.61, "rms_fermi_velocity_1e5_m_per_s": 6.1, "resistivity_times_mean_free_path_1e-16_ohm_m2": 15.2, "lowest_plasma_frequency_eV": 4.27, "highest_plasma_frequency_eV": 5.23, "resistivity_times_mean_free_path_along_best_axis_1e-16_ohm_m2": 12.6, "resistivity_times_mean_free_path_along_worst_axis_1e-16_ohm_m2": 17.0}, "ground_state": {"method": "r²SCAN", "program": "dft", "energy_above_hull_meV_per_atom": 84, "magnetic_order": "none"}, "notes_on_the_results": {"notes": ["The plasma frequency is 4.27 eV in the ab plane and 5.23 along c, with a root mean square of 4.61. On their own k-mesh, these sums have 0.50 states per eV and atom at the Fermi level.", "The resistivity times λ is 17.0 × 10⁻¹⁶ Ω m² in the ab plane and 12.6 along c, with a harmonic mean of 15.2."]}, "run_times": {"this_property": ["r²SCAN single point with band energies, 12 runs (20 atoms, 108 k-points): from 8 s (bands at 33 k-points) to 94 s (bands at 1,027 k-points) on 16 vCPUs, summing to 8.6 min.", "BoltzTraP2, band interpolation and Boltzmann transport, 6 runs (20 atoms, 13 bands): from 4 s (33 irreducible k-points) to 33 s (2,055 irreducible k-points) on 4 vCPUs (AMD EPYC), summing to 63 s.", "Together these used 2.4 vCPU-hours."]}}